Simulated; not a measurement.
{"material": "amorphous SiO₂/largely crystalline HfO₂ with an oxide layer of 50% La and 50% Th", "family": "dipole layers between amorphous silica and largely crystalline hafnia", "design": {"dopant": "Th", "codopant": "La", "share": 50}, "added_cations_1e14_per_cm2": {"La": 3.63, "Th": 3.63}, "method": "Learned potentials made this structure. NEP89 quenched the two films, and PET-MAD relaxed them, and then, with every mass set to 25 u, melted the middle of the stack at 5000 K, held it at 3200 K for 4.5 ps, cooled it to 1400 K in 9 ps and then to 100 K, and relaxed it. r²SCAN at 500 eV (PAW, Γ point, dipole correction) then relaxed it for up to 12 steps, towards 0.12 eV/Å. Atoms tagged 0 stayed where the potentials put them, and those tagged 2 moved as one body. The undoped stacks' and crystalline oxides' values were calculated beforehand in the DFT code, with the same PAW files. A threshold shift is the vacuum step of a blank, which is the same stack with a layer of HfO₂, less this stack's.", "check_against_measurements": "This method missed its check: for six elements, differences between mean shifts were 0.32 V off, where 0.25 was allowed and predicting no change gives 0.44. That supports a large change's direction, and not its size. The other quantities are unchecked. No measured shift was compared for Th.", "limits": "There is no silicon channel, gate metal or fixed charge, and the layer was put at the interface by hand. The potentials have no explicit long-range electrostatics. PET-MAD's energies favour large dipoles more than r²SCAN's do, so it probably exaggerates differences between layers. The slab's free faces can set its gap. The melt's height is fixed by an assumed volume for each oxide, which the added thickness mostly repeats.", "note": "This is one small glass. Its step scatters from glass to glass by 0.6 to 1.2 V, depending on the layer, so only the mean of many is a prediction. A state's shares are as the DFT code divides it among the atoms, and another division would give other shares.", "zero_of_the_shifts": "The blank only adds HfO₂ to HfO₂, which should shift nothing, yet its vacuum step lies 0.26 ± 0.05 V from that of the stack with no layer, for an unknown cause. So the zero of these shifts is unsure by about that much, and those from the blank were mostly more negative than the measured ones.", "threshold_shift_of_all_cells_V": {"mean": -0.472, "standard_error": 0.069, "cells": 128, "mean_from_the_stack_with_no_layer": -0.207}, "r2SCAN": {"vacuum_step_hafnia_less_silica_eV": -1.89, "slab_gap_eV": 4.32, "highest_filled_state_shares": {"Si": 0.0, "O": 0.94, "Hf": 0.04, "La": 0.0, "Th": 0.01}, "lowest_empty_state_shares": {"Si": 0.0, "O": 0.39, "Hf": 0.58, "La": 0.02, "Th": 0.0}, "threshold_shift_V": 0.364, "largest_force_left_eV_per_angstrom": 1.406, "dopants": {"La": {"effective_coordination_number": 5.38, "oxygen_bond_angstrom": 2.419, "share_of_its_oxygens_on_Si": 0.57, "share_of_its_oxygens_on_Hf": 0.43}, "Th": {"effective_coordination_number": 5.61, "oxygen_bond_angstrom": 2.349, "share_of_its_oxygens_on_Si": 0.42, "share_of_its_oxygens_on_Hf": 0.53}}, "Si_O_Si_bridges": 40, "oxygens_on_one_Si": 16, "O_O_bonds": 0}, "structure_from_the_learned_potentials": {"cell_angstrom": [10.5, 10.5, 30.0], "elements": "Si Si O O Si O Si O Si Si O O O O O O Si O O Si O O Si O O O O O Si O O O O Si O O Si Si O O Si O Si Si O O Si Si O O O O O O Si O O O O O O O Si O O Si O Si Si O O Si O O O Hf Hf O Hf Hf O Hf Hf O O O O O O Hf O O O O O O O O O Hf Hf O O O Hf Hf O O O Hf O O O O Hf O Hf O O Hf Hf O Hf Hf Hf Hf O O O O O Hf O Hf O O O O O Hf O O O Hf La O O O O O O O O O O O Th Th O O La O La Th La Th", "tags": "1010111100011110001000011011000000011001111000111010100111000110000100011122122211121221221112212221211211121222212111221211212111222211212111221111111111111111111111", "positions_angstrom": [[0.555, 2.533, 12.45], [3.743, 7.962, 6.313], [1.565, 3.841, 12.457], [6.683, 7.696, 8.208], [7.558, 6.046, 14.586], [1.259, 7.762, 9.679], [6.051, 8.346, 11.446], [2.73, 5.623, 9.38], [7.82, 4.75, 7.366], [2.595, 2.684, 7.642], [5.491, 1.182, 6.479], [0.423, 9.305, 20.991], [2.782, 4.13, 14.831], [7.235, 8.731, 12.436], [5.784, 9.622, 10.471], [7.615, 5.301, 8.884], [2.109, 6.927, 8.622], [10.08, 1.79, 8.479], [6.278, 6.95, 10.599], [6.416, 6.373, 9.092], [4.412, 10.348, 8.441], [3.906, 3.559, 7.962], [4.159, 0.345, 6.905], [8.747, 6.413, 13.578], [3.903, 7.213, 14.84], [9.396, 4.462, 7.202], [6.422, 2.77, 11.99], [4.482, 1.341, 10.777], [6.806, 7.455, 6.596], [1.114, 6.364, 7.49], [6.284, 1.548, 8.976], [2.072, 2.208, 9.079], [2.573, 7.153, 5.461], [4.028, 4.717, 9.082], [5.128, 5.672, 8.43], [0.921, 7.782, 13.526], [0.011, 8.796, 9.486], [6.64, 1.864, 7.41], [7.368, 5.939, 6.34], [3.604, 5.569, 12.84], [5.938, 0.904, 16.509], [9.557, 2.912, 12.76], [0.13, 1.003, 14.938], [9.496, 8.738, 6.668], [3.752, 9.564, 6.013], [1.523, 3.654, 6.969], [4.935, 2.767, 11.445], [0.762, 1.332, 9.505], [4.526, 4.012, 10.467], [0.493, 5.216, 5.273], [3.346, 7.733, 18.608], [6.892, 3.44, 7.133], [3.97, 2.868, 12.817], [9.544, 8.254, 8.229], [1.056, 6.641, 5.898], [7.651, 7.277, 15.742], [9.671, 8.84, 10.828], [0.803, 10.226, 9.281], [3.296, 7.754, 7.877], [2.926, 1.389, 6.752], [8.011, 1.134, 7.013], [6.266, 9.901, 17.174], [2.981, 4.102, 13.224], [10.473, 7.84, 5.716], [5.292, 7.533, 5.98], [9.605, 1.288, 6.985], [10.063, 10.273, 6.603], [5.278, 0.438, 9.679], [0.107, 3.94, 6.265], [7.954, 8.522, 6.126], [10.096, 2.412, 5.876], [4.612, 6.718, 13.45], [8.635, 8.479, 18.627], [5.664, 9.328, 21.068], [1.805, 4.093, 22.91], [8.525, 0.592, 24.292], [6.663, 2.246, 19.293], [4.524, 7.598, 22.716], [3.278, 0.594, 24.302], [5.939, 2.344, 23.191], [3.146, 5.893, 20.517], [1.622, 2.328, 19.499], [9.263, 7.331, 17.049], [9.776, 4.096, 22.706], [0.146, 2.373, 21.018], [9.775, 0.595, 22.71], [4.574, 2.347, 24.668], [2.856, 0.831, 18.94], [4.524, 0.598, 22.714], [0.692, 5.844, 23.192], [5.989, 7.68, 19.145], [5.581, 5.819, 17.367], [9.609, 10.451, 14.266], [9.773, 7.595, 22.707], [1.804, 7.596, 22.912], [8.316, 5.8, 17.959], [9.822, 2.347, 24.666], [7.382, 9.345, 24.716], [7.382, 5.84, 24.721], [7.001, 9.527, 19.457], [5.939, 9.344, 23.194], [3.136, 9.288, 20.668], [3.386, 9.421, 16.387], [2.132, 2.344, 24.727], [9.658, 7.683, 20.502], [9.732, 0.392, 20.628], [2.907, 3.852, 18.913], [2.133, 9.345, 24.726], [5.5, 3.964, 19.038], [3.277, 7.594, 24.303], [7.054, 0.594, 22.9], [4.524, 4.102, 22.716], [1.804, 0.594, 22.913], [5.645, 2.417, 21.079], [0.692, 2.344, 23.195], [2.996, 2.347, 20.997], [6.751, 5.668, 19.178], [5.633, 5.749, 20.991], [9.824, 9.34, 24.666], [8.528, 7.59, 24.293], [9.626, 4.384, 20.635], [7.381, 2.342, 24.715], [4.086, 0.511, 20.639], [4.308, 7.685, 20.52], [0.691, 9.343, 23.195], [1.814, 5.828, 18.982], [7.054, 4.094, 22.901], [1.295, 0.52, 15.99], [5.527, 0.553, 19.244], [6.045, 0.808, 14.894], [7.051, 7.592, 22.908], [3.277, 4.094, 24.302], [9.823, 5.841, 24.663], [8.527, 4.091, 24.291], [0.443, 5.896, 21.028], [8.092, 3.683, 19.495], [4.574, 5.845, 24.678], [4.395, 1.582, 16.604], [2.131, 5.845, 24.722], [4.21, 4.08, 20.646], [8.377, 9.278, 20.95], [8.382, 6.053, 20.565], [4.576, 9.347, 24.672], [5.937, 5.842, 23.199], [7.687, 2.397, 13.81], [6.868, 2.089, 17.216], [0.429, 7.32, 18.852], [8.09, 0.86, 19.561], [6.048, 6.114, 13.904], [0.321, 0.779, 18.945], [2.491, 5.77, 17.106], [7.653, 4.508, 15.161], [10.242, 5.699, 16.216], [0.594, 1.673, 11.071], [0.489, 8.256, 16.398], [9.729, 2.201, 15.536], [1.733, 9.524, 17.967], [9.374, 8.521, 12.98], [4.75, 7.96, 12.408], [1.156, 1.547, 13.684], [3.371, 0.583, 14.802], [0.382, 4.139, 18.997], [9.109, 3.815, 16.983], [1.514, 6.512, 15.09], [4.167, 4.056, 16.843], [5.006, 7.891, 16.852]]}, "structure_after_r2SCAN": {"cell_angstrom": [10.5, 10.5, 30.0], "elements": "Si Si O O Si O Si O Si Si O O O O O O Si O O Si O O Si O O O O O Si O O O O Si O O Si Si O O Si O Si Si O O Si Si O O O O O O Si O O O O O O O Si O O Si O Si Si O O Si O O O Hf Hf O Hf Hf O Hf Hf O O O O O O Hf O O O O O O O O O Hf Hf O O O Hf Hf O O O Hf O O O O Hf O Hf O O Hf Hf O Hf Hf Hf Hf O O O O O Hf O Hf O O O O O Hf O O O Hf La O O O O O O O O O O O Th Th O O La O La Th La Th", "tags": "1010111100011110001000011011000000011001111000111010100111000110000100011122122211121221221112212221211211121222212111221211212111222211212111221111111111111111111111", "positions_angstrom": [[0.38, 2.752, 12.242], [3.743, 7.962, 6.313], [1.427, 4.009, 12.12], [6.683, 7.696, 8.208], [7.407, 6.268, 14.45], [1.252, 7.76, 9.68], [6.003, 8.357, 11.399], [2.73, 5.625, 9.374], [7.82, 4.75, 7.366], [2.595, 2.684, 7.642], [5.491, 1.182, 6.479], [-0.28, 9.528, 20.827], [2.397, 4.42, 14.544], [7.16, 8.645, 12.464], [5.89, 9.662, 10.43], [7.615, 5.301, 8.884], [2.109, 6.927, 8.622], [10.08, 1.79, 8.479], [6.257, 6.95, 10.592], [6.416, 6.373, 9.092], [4.412, 10.348, 8.441], [3.906, 3.559, 7.962], [4.159, 0.345, 6.905], [8.976, 6.719, 13.941], [3.752, 7.082, 14.605], [9.396, 4.462, 7.202], [6.262, 2.78, 11.953], [4.413, 1.288, 10.774], [6.806, 7.455, 6.596], [1.114, 6.364, 7.49], [6.284, 1.548, 8.976], [2.072, 2.208, 9.079], [2.573, 7.153, 5.461], [4.028, 4.717, 9.082], [5.128, 5.672, 8.43], [0.904, 8.134, 13.403], [0.007, 8.79, 9.486], [6.64, 1.864, 7.41], [7.368, 5.939, 6.34], [3.619, 5.565, 12.517], [5.475, 1.106, 16.292], [9.387, 3.148, 12.515], [-0.132, 1.403, 14.78], [9.496, 8.738, 6.668], [3.752, 9.564, 6.013], [1.523, 3.654, 6.969], [4.776, 2.741, 11.434], [0.762, 1.322, 9.479], [4.455, 3.978, 10.45], [0.493, 5.216, 5.273], [2.875, 8.268, 18.344], [6.892, 3.44, 7.133], [3.728, 2.89, 12.749], [9.544, 8.254, 8.229], [1.056, 6.641, 5.898], [7.164, 7.422, 15.662], [9.62, 8.848, 10.802], [0.804, 10.217, 9.285], [3.296, 7.754, 7.877], [2.926, 1.389, 6.752], [8.011, 1.134, 7.013], [5.76, 10.122, 16.996], [2.791, 4.238, 12.978], [10.473, 7.84, 5.716], [5.292, 7.533, 5.98], [9.605, 1.288, 6.985], [10.063, 10.273, 6.603], [5.275, 0.447, 9.669], [0.107, 3.94, 6.265], [7.954, 8.522, 6.126], [10.096, 2.412, 5.876], [4.509, 6.753, 13.207], [8.057, 8.69, 18.438], [4.959, 9.557, 20.84], [1.039, 4.324, 22.698], [7.758, 0.823, 24.08], [5.953, 2.446, 19.138], [3.757, 7.829, 22.505], [2.512, 0.825, 24.09], [5.172, 2.575, 22.98], [2.424, 6.136, 20.039], [0.937, 2.51, 19.26], [8.778, 7.486, 16.987], [9.009, 4.327, 22.494], [-0.553, 2.573, 20.811], [9.008, 0.826, 22.498], [3.808, 2.579, 24.456], [2.215, 1.02, 18.703], [3.757, 0.829, 22.502], [-0.075, 6.075, 22.98], [5.402, 7.862, 18.96], [5.124, 5.954, 17.157], [9.228, 10.994, 14.056], [9.006, 7.826, 22.495], [1.038, 7.827, 22.7], [7.771, 5.981, 17.87], [9.056, 2.578, 24.454], [6.616, 9.576, 24.504], [6.615, 6.071, 24.509], [6.346, 9.731, 19.249], [5.172, 9.575, 22.982], [2.43, 9.509, 20.577], [2.889, 9.468, 15.939], [1.365, 2.576, 24.515], [9.014, 7.911, 20.295], [9.058, 0.614, 20.4], [2.188, 4.017, 18.542], [1.366, 9.576, 24.514], [4.791, 4.162, 18.85], [2.51, 7.826, 24.092], [6.287, 0.825, 22.688], [3.758, 4.333, 22.504], [1.037, 0.826, 22.702], [4.898, 2.631, 20.879], [-0.075, 2.575, 22.984], [2.273, 2.593, 20.753], [6.12, 5.86, 19.022], [4.872, 5.969, 20.789], [9.057, 9.572, 24.454], [7.761, 7.822, 24.081], [8.931, 4.628, 20.461], [6.614, 2.573, 24.503], [3.388, 0.716, 20.418], [3.605, 7.932, 20.26], [-0.076, 9.575, 22.983], [1.068, 5.934, 18.492], [6.288, 4.325, 22.69], [0.938, 0.727, 15.785], [4.854, 0.758, 19.03], [5.729, 1.002, 14.696], [6.284, 7.823, 22.696], [2.51, 4.325, 24.091], [9.056, 6.073, 24.451], [7.76, 4.323, 24.079], [-0.279, 6.127, 20.84], [7.362, 3.903, 19.387], [3.807, 6.076, 24.466], [3.921, 1.736, 16.291], [1.364, 6.076, 24.511], [3.463, 4.336, 20.396], [7.693, 9.489, 20.737], [7.688, 6.298, 20.417], [3.809, 9.578, 24.46], [5.17, 6.073, 22.987], [7.561, 2.508, 13.69], [6.305, 2.336, 17.05], [-0.138, 7.574, 18.636], [7.405, 1.092, 19.381], [6.075, 6.294, 13.447], [-0.339, 0.957, 18.715], [2.198, 6.179, 16.837], [7.435, 4.717, 14.987], [10.032, 5.8, 16.564], [0.51, 1.686, 11.024], [-0.134, 8.43, 16.046], [9.58, 2.634, 15.441], [1.209, 9.756, 17.584], [9.309, 8.878, 12.994], [4.586, 8.066, 12.222], [0.951, 1.868, 13.569], [3.06, 0.706, 14.428], [-0.307, 4.3, 18.832], [8.493, 3.939, 16.979], [0.968, 6.562, 14.871], [3.68, 4.222, 16.624], [4.503, 8.033, 16.617]]}, "run_times": ["melt and quench of 2 cells with the learned potential PET-MAD, 64 runs (166 atoms): 2,621 to 6,286 s each on 4 vCPUs (AMD EPYC, Intel Xeon).", "r²SCAN relaxation, 128 runs (166 atoms): 142 to 2,035 s each on 16 vCPUs (AMD EPYC, Intel Xeon).", "HSE06 single point, 4 runs (166 atoms): 445 to 639 s each on 16 vCPUs (AMD EPYC)."]}